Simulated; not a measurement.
{"material": "NiSi₂ on 3C-SiC(001)", "family": "contacts to silicon carbide", "design": {"semiconductor": "3C-SiC", "face": "(001)", "contact": "NiSi2"}, "name": "NiSi₂ on 3C-SiC(001)", "semiconductor": "3C-SiC", "semiconductor_face": "(001)", "contact": "NiSi2", "contact_structure": "fluorite type", "contact_space_group": "Fm-3m", "spin": "none, so any magnetic order is left out", "terminating_element": null, "segregated_element": null, "method": "Periodic cells of alternating semiconductor and contact, each with two interfaces and its own orientation of the contact, which takes the strain. The learned potential PET-MAD chose each cell's endings and arrangement. Our DFT code then relaxed all but the semiconductor's middle in r²SCAN (PAW, 480 eV). A barrier joins r²SCAN's Fermi level to the bulk's HSE06 band edges through the electrostatic potential in that middle, with spin–orbit coupling in the valence edge. It and the interface energy are means of the cell's two interfaces. The interface energy is against the bulk semiconductor and the strained contact, whose strain energy is the learned potential's, at the chemical potentials given, which are in the middle of any range that is left free, and against the pure element for any added atoms. That with no reservoir has each cell at the potentials that favour it least, of those that the two crystals allow. A relaxation has settled once its forces are under 0.12 eV/Å and the next step promises under 0.03 eV, or once they are under 0.35 eV/Å and two steps have gained under 0.03 eV.", "check_against_measurements": {"summary": "This method failed its comparison with measurements on such contacts. Against 8 published barriers of cleanly laid or reacted contacts on bare 6H-SiC, it was 0.39 eV off (root mean square), and 0.18 eV too high on average. Seven more, on oxygen-covered 3C-SiC, were 0.71 eV too low. Over all 15, the difference between two contacts was 0.51 eV off, which is worse than the 0.41 eV of predicting none, and had the right sign in only 12 of 23 pairs that differ by 0.2 eV or more. Most compounds, and interface energies, are unchecked. The calculated gaps are 0.11 to 0.14 eV under the measured ones in Hara's thesis (Kyoto University). So these values are this method's, and aren't known to be a real contact's.", "properties": {}}, "notes": ["every interface is clean and at 0 K; the search lets the outer 3 to 4 Å of each crystal mix, which for a reactive metal can take up most or all of the contact, as that may be only 11 Å thick", "the search is short and can miss the lowest arrangement, and the barriers have no image lowering or band bending", "the k-mesh is shifted to leave out the zone's centre, so states at a band's very edge aren't sampled; a negative barrier means that the Fermi level lies in the band, and its size is rough", "VASP supplied the band edges' small steps from the k-mesh to the true extrema, and the spin–orbit shift"], "electron_barrier_eV": 0.63, "hole_barrier_eV": 1.59, "hse06_band_gap_eV": 2.22, "interface_energy_J_per_m2": 1.59, "interface_energy_with_no_reservoir_J_per_m2": 1.8, "values_are": "means over the cells", "cells_without_a_result": 0, "barrier_standard_error_eV": 0.16, "barrier_standard_error_is": "from the 0.27 eV by which such a contact's cells usually scatter", "chemical_potentials_against_the_elements_eV": {"Si": -0.26, "C": -0.45, "Ni": -0.53}, "cells": [{"contact_face": "(100)", "contact_strains_percent": [2.3, 2.3], "area_angstrom2": 75.8, "formula": "C74Ni32Si130", "electron_barrier_eV": 0.69, "hole_barrier_eV": 1.53, "interface_energy_J_per_m2": 1.8, "k_mesh": [4, 4, 1], "largest_force_eV_per_angstrom": 0.091, "relaxation_settled": true, "thickest_mixed_layer_angstrom": 0.0, "contact_atoms": 82, "contact_atoms_over_3.6_angstrom_from_the_semiconductors": 54, "structure_from_the_learned_potential": {"lattice_angstrom": [[6.157, 6.157, 0.0], [-6.157, 6.157, 0.0], [-0.006, 3.051, 36.096]], "species": ["Ni", "Ni", "Ni", "Ni", "Ni", "Si", "Si", "Si", "Si", "Si", "Si", "Si", "Si", "Si", "Si", "Ni", "Ni", "Ni", "Ni", "Ni", "Ni", "C", "Si", "Si", "Si", "Si", "Si", "Si", "Si", "Si", "C", "C", "C", "C", "C", "C", "C", "C", "Si", "Si", "Si", "Si", "Si", "Si", "Si", "Si", "C", "C", "C", "C", "C", "C", "C", "C", "Si", "Si", "Si", "Si", "Si", "Si", "Si", "Si", "C", "C", "C", "C", "C", "C", "C", "C", "Si", "Si", "Si", "Si", "Si", "Si", "Si", "Si", "C", "C", "C", "C", "C", "C", "C", "C", "Si", "Si", "Si", "Si", "Si", "Si", "Si", "Si", "C", "C", "C", "C", "C", "C", "C", "C", "Si", "Si", "Si", "Si", "Si", "Si", "Si", "Si", "C", "C", "C", "C", "C", "C", "C", "C", "Si", "Si", "Si", "Si", "Si", "Si", "Si", "Si", "C", "C", "C", "C", "C", "C", "C", "C", "Si", "Si", "Si", "Si", "Si", "Si", "Si", "Si", "C", "C", "C", "C", "C", "C", "C", "C", "Si", "Si", "Si", "Si", "Si", "Si", "Si", "Si", "C", "C", "C", "C", "C", "C", "C", "C", "Si", "Si", "Si", "Si", "Si", "Si", "Si", "Si", "C", "Ni", "Ni", "Ni", "Ni", "Ni", "Ni", "Si", "Si", "Si", "Si", "Si", "Si", "Si", "Si", "Si", "Si", "Ni", "Ni", "Ni", "Ni", "Ni", "Si", "Si", "Si", "Si", "Si", "Si", "Si", "Si", "Si", "Si", "Ni", "Ni", "Ni", "Ni", "Ni", "Si", "Si", "Si", "Si", "Si", "Si", "Si", "Si", "Si", "Si", "Ni", "Ni", "Ni", "Ni", "Ni", "Si", "Si", "Si", "Si", "Si", "Si", "Si", "Si", "Si", "Si"], "cartesian_positions_angstrom": [[3.723, 6.419, -14.71], [2.45, 2.842, -14.703], [0.005, 7.707, -14.701], [-4.835, 5.246, -14.703], [-1.311, 4.011, -14.698], [0.823, 9.529, -13.404], [-0.804, 5.875, -13.398], [-1.764, 2.09, -13.389], [-4.379, 7.164, -13.389], [1.917, 6.951, -13.314], [5.602, 5.896, -13.317], [0.569, 3.359, -13.31], [-1.902, 8.468, -13.305], [-3.075, 4.627, -13.269], [3.098, 4.632, -13.132], [0.937, 5.202, -12.175], [-0.899, 10.218, -12.165], [0.006, 1.546, -12.144], [-2.628, 6.72, -12.094], [2.64, 8.688, -12.094], [0.001, 7.701, -12.097], [-3.079, 4.625, -11.397], [-1.565, 1.606, -10.47], [-4.591, 7.639, -10.467], [1.472, 10.744, -10.414], [-1.483, 4.659, -10.406], [1.463, 7.72, -10.322], [-1.46, 7.681, -10.32], [4.287, 4.613, -10.241], [1.869, 4.631, -10.237], [-4.646, 6.136, -9.306], [-1.513, 3.108, -9.304], [1.573, 3.021, -9.291], [4.583, 6.224, -9.294], [1.502, 9.259, -9.232], [-1.503, 6.144, -9.229], [1.557, 6.197, -9.21], [-1.558, 9.205, -9.21], [6.137, 6.176, -8.211], [0.018, 3.066, -8.21], [-3.087, 6.142, -8.194], [-3.072, 3.101, -8.195], [3.089, 6.199, -8.146], [-0.017, 9.245, -8.145], [-3.087, 9.201, -8.145], [0.017, 6.156, -8.142], [-0.001, 1.542, -7.098], [-0.016, 10.799, -7.09], [0.014, 4.6, -7.09], [-3.078, 4.622, -7.091], [3.077, 4.621, -7.086], [-3.09, 7.668, -7.073], [3.088, 7.732, -7.074], [0.0, 7.7, -7.064], [-4.622, 4.625, -5.999], [-1.534, 4.614, -5.998], [1.531, 1.53, -5.99], [-1.532, 1.551, -5.991], [1.543, 4.616, -5.988], [4.613, 4.624, -5.989], [1.544, 7.71, -5.984], [-1.544, 7.688, -5.984], [-1.537, 3.083, -4.899], [-1.538, 6.151, -4.9], [-4.621, 6.155, -4.899], [1.54, 3.075, -4.902], [1.541, 6.161, -4.903], [1.537, 9.246, -4.9], [-1.542, 9.236, -4.903], [4.617, 6.164, -4.902], [0.0, 0.0, -3.81], [0.0, 3.079, -3.81], [-3.079, 3.079, -3.81], [-3.079, 6.157, -3.81], [3.079, 3.079, -3.81], [3.079, 6.157, -3.81], [0.0, 6.157, -3.81], [0.0, 9.236, -3.81], [0.0, 1.539, -2.721], [0.0, 4.618, -2.721], [-3.079, 4.618, -2.721], [-3.079, 7.696, -2.721], [3.079, 4.618, -2.721], [3.079, 7.696, -2.721], [0.0, 7.696, -2.721], [0.0, 10.775, -2.721], [1.539, 10.775, -1.633], [1.539, 1.539, -1.633], [4.618, 7.696, -1.633], [-1.539, 4.618, -1.633], [-1.539, 7.696, -1.633], [4.618, 4.618, -1.633], [1.539, 4.618, -1.633], [1.539, 7.696, -1.633], [-4.618, 6.157, -0.544], [1.539, 3.079, -0.544], [-1.539, 3.079, -0.544], [-1.539, 6.157, -0.544], [-1.539, 9.236, -0.544], [4.618, 6.157, -0.544], [1.539, 6.157, -0.544], [1.539, 9.236, -0.544], [-3.079, 3.079, 0.544], [-3.079, 6.157, 0.544], [0.0, 0.0, 0.544], [0.0, 3.079, 0.544], [0.0, 6.157, 0.544], [0.0, 9.236, 0.544], [3.079, 3.079, 0.544], [3.079, 6.157, 0.544], [-3.079, 4.618, 1.633], [-3.079, 7.696, 1.633], [0.0, 1.539, 1.633], [0.0, 4.618, 1.633], [0.0, 7.696, 1.633], [0.0, 10.775, 1.633], [3.079, 4.618, 1.633], [3.079, 7.696, 1.633], [4.618, 7.696, 2.721], [-1.539, 4.618, 2.721], [-4.618, 4.618, 2.721], [1.539, 1.539, 2.721], [1.539, 4.618, 2.721], [1.539, 7.696, 2.721], [-1.539, 7.696, 2.721], [4.618, 4.618, 2.721], [-1.539, 3.079, 3.81], [-1.539, 6.157, 3.81], [-4.618, 6.157, 3.81], [1.539, 3.079, 3.81], [1.539, 6.157, 3.81], [1.539, 9.236, 3.81], [-1.539, 9.236, 3.81], [4.618, 6.157, 3.81], [0.007, -0.009, 4.9], [0.007, 3.072, 4.894], [-3.082, 3.073, 4.898], [-3.082, 6.151, 4.905], [3.083, 3.081, 4.905], [3.082, 6.159, 4.898], [-0.006, 6.16, 4.894], [-0.006, 9.24, 4.899], [-0.0, 4.616, 5.972], [0.032, 1.527, 5.983], [-0.031, 7.705, 5.983], [-3.099, 4.602, 5.997], [-3.079, 7.694, 5.998], [3.1, 4.629, 5.998], [3.079, 7.694, 5.995], [0.0, 10.772, 6.005], [1.544, 4.63, 7.051], [-1.544, 4.598, 7.051], [-1.5, 1.526, 7.054], [1.502, 7.702, 7.054], [-1.559, 7.7, 7.101], [-4.598, 7.686, 7.102], [1.524, 10.752, 7.117], [4.634, 4.633, 7.118], [1.504, 6.17, 8.118], [-1.505, 3.058, 8.118], [-1.558, 6.117, 8.138], [1.558, 3.111, 8.139], [1.479, 9.198, 8.199], [4.68, 6.187, 8.2], [-4.592, 6.127, 8.212], [-1.564, 9.258, 8.212], [3.088, 8.897, 9.144], [3.071, 6.482, 9.148], [0.02, 3.151, 9.229], [-0.02, 6.076, 9.229], [-3.042, 6.094, 9.314], [3.044, 3.139, 9.32], [-0.059, 9.204, 9.374], [-6.095, 6.18, 9.376], [-3.077, 7.692, 10.301], [0.989, 1.974, 11.0], [-0.001, 4.612, 11.004], [-0.987, 7.243, 11.003], [0.0, 10.766, 11.048], [2.507, 5.524, 11.075], [-2.503, 3.674, 11.084], [3.083, 7.68, 12.047], [-3.078, 7.684, 12.176], [1.812, 10.202, 12.218], [4.348, 5.17, 12.22], [0.76, 6.52, 12.213], [-0.751, 2.696, 12.219], [-5.614, 6.379, 12.292], [-0.539, 8.994, 12.293], [-1.829, 5.417, 12.306], [1.826, 3.793, 12.306], [-2.46, 9.448, 13.605], [-3.695, 5.919, 13.609], [0.002, 4.607, 13.61], [1.293, 8.321, 13.614], [4.871, 7.047, 13.616], [-3.077, 7.684, 14.933], [1.881, 10.181, 14.843], [0.641, 6.463, 14.856], [-0.638, 2.748, 14.856], [4.278, 5.186, 14.843], [3.082, 7.684, 14.879], [1.846, 3.976, 14.874], [-5.562, 6.477, 14.869], [-0.591, 8.887, 14.868], [-1.839, 5.233, 14.876], [-1.208, 7.052, 16.211], [-2.454, 3.386, 16.199], [2.459, 5.824, 16.197], [1.212, 2.158, 16.211], [0.002, 10.76, 16.145], [-5.548, 6.438, 17.483], [-0.606, 8.927, 17.484], [-1.832, 5.213, 17.517], [3.079, 7.683, 17.5], [1.836, 3.997, 17.517], [0.626, 6.44, 17.52], [-0.618, 2.768, 17.521], [4.324, 5.225, 17.482], [-3.075, 7.682, 17.5], [1.839, 10.138, 17.481], [-3.709, 5.812, 18.792], [1.22, 8.303, 18.806], [0.003, 4.605, 18.859], [4.939, 7.06, 18.804], [-2.445, 9.549, 18.793], [4.299, 5.243, 20.146], [-3.078, 7.679, 20.066], [1.858, 10.12, 20.145], [0.583, 6.484, 20.161], [-0.581, 2.722, 20.156], [-1.872, 5.195, 20.133], [3.081, 7.681, 20.124], [1.877, 4.011, 20.135], [-5.527, 6.443, 20.126], [-0.627, 8.916, 20.129]]}, "structure_relaxed_in_r2scan": {"lattice_angstrom": [[6.157, 6.157, 0.0], [-6.157, 6.157, 0.0], [-0.004, 3.058, 36.033]], "species": ["Ni", "Ni", "Ni", "Ni", "Ni", "Si", "Si", "Si", "Si", "Si", "Si", "Si", "Si", "Si", "Si", "Ni", "Ni", "Ni", "Ni", "Ni", "Ni", "C", "Si", "Si", "Si", "Si", "Si", "Si", "Si", "Si", "C", "C", "C", "C", "C", "C", "C", "C", "Si", "Si", "Si", "Si", "Si", "Si", "Si", "Si", "C", "C", "C", "C", "C", "C", "C", "C", "Si", "Si", "Si", "Si", "Si", "Si", "Si", "Si", "C", "C", "C", "C", "C", "C", "C", "C", "Si", "Si", "Si", "Si", "Si", "Si", "Si", "Si", "C", "C", "C", "C", "C", "C", "C", "C", "Si", "Si", "Si", "Si", "Si", "Si", "Si", "Si", "C", "C", "C", "C", "C", "C", "C", "C", "Si", "Si", "Si", "Si", "Si", "Si", "Si", "Si", "C", "C", "C", "C", "C", "C", "C", "C", "Si", "Si", "Si", "Si", "Si", "Si", "Si", "Si", "C", "C", "C", "C", "C", "C", "C", "C", "Si", "Si", "Si", "Si", "Si", "Si", "Si", "Si", "C", "C", "C", "C", "C", "C", "C", "C", "Si", "Si", "Si", "Si", "Si", "Si", "Si", "Si", "C", "C", "C", "C", "C", "C", "C", "C", "Si", "Si", "Si", "Si", "Si", "Si", "Si", "Si", "C", "Ni", "Ni", "Ni", "Ni", "Ni", "Ni", "Si", "Si", "Si", "Si", "Si", "Si", "Si", "Si", "Si", "Si", "Ni", "Ni", "Ni", "Ni", "Ni", "Si", "Si", "Si", "Si", "Si", "Si", "Si", "Si", "Si", "Si", "Ni", "Ni", "Ni", "Ni", "Ni", "Si", "Si", "Si", "Si", "Si", "Si", "Si", "Si", "Si", "Si", "Ni", "Ni", "Ni", "Ni", "Ni", "Si", "Si", "Si", "Si", "Si", "Si", "Si", "Si", "Si", "Si"], "cartesian_positions_angstrom": [[3.716, 6.411, -14.701], [2.455, 2.843, -14.695], [0.005, 7.705, -14.691], [-4.823, 5.251, -14.699], [-1.324, 4.0, -14.696], [0.807, 9.544, -13.383], [-0.795, 5.864, -13.38], [-1.783, 2.078, -13.39], [-4.365, 7.172, -13.39], [1.896, 6.926, -13.334], [5.609, 5.906, -13.379], [0.558, 3.345, -13.374], [-1.882, 8.485, -13.328], [-3.074, 4.627, -13.252], [3.09, 4.628, -13.128], [0.938, 5.155, -12.19], [-0.915, 10.259, -12.182], [0.003, 1.545, -12.123], [-2.613, 6.76, -12.094], [2.622, 8.647, -12.094], [0.006, 7.703, -12.1], [-3.079, 4.621, -11.4], [-1.605, 1.592, -10.442], [-4.55, 7.649, -10.44], [1.487, 10.751, -10.39], [-1.498, 4.648, -10.383], [1.495, 7.717, -10.299], [-1.492, 7.683, -10.299], [4.293, 4.605, -10.234], [1.868, 4.636, -10.235], [-4.64, 6.142, -9.301], [-1.518, 3.099, -9.301], [1.572, 3.027, -9.281], [4.587, 6.215, -9.281], [1.501, 9.261, -9.231], [-1.5, 6.138, -9.23], [1.556, 6.194, -9.199], [-1.555, 9.205, -9.198], [6.14, 6.179, -8.204], [0.017, 3.062, -8.205], [-3.082, 6.139, -8.187], [-3.076, 3.102, -8.186], [3.088, 6.198, -8.138], [-0.017, 9.244, -8.139], [-3.086, 9.2, -8.137], [0.018, 6.154, -8.139], [0.0, 1.542, -7.091], [-0.014, 10.798, -7.085], [0.014, 4.599, -7.086], [-3.078, 4.621, -7.084], [3.078, 4.62, -7.08], [-3.088, 7.667, -7.066], [3.087, 7.73, -7.066], [0.001, 7.699, -7.059], [-4.623, 4.625, -5.996], [-1.533, 4.613, -5.996], [1.53, 1.531, -5.988], [-1.53, 1.55, -5.989], [1.543, 4.614, -5.988], [4.613, 4.624, -5.988], [1.541, 7.708, -5.981], [-1.541, 7.688, -5.982], [-1.536, 3.082, -4.898], [-1.537, 6.15, -4.899], [-4.621, 6.155, -4.897], [1.541, 3.076, -4.9], [1.541, 6.159, -4.901], [1.537, 9.245, -4.898], [-1.541, 9.236, -4.902], [4.616, 6.162, -4.9], [0.0, 0.0, -3.81], [0.0, 3.079, -3.81], [-3.079, 3.079, -3.81], [-3.079, 6.157, -3.81], [3.079, 3.079, -3.81], [3.079, 6.157, -3.81], [0.0, 6.157, -3.81], [0.0, 9.236, -3.81], [0.0, 1.539, -2.721], [0.0, 4.618, -2.721], [-3.079, 4.618, -2.721], [-3.079, 7.696, -2.721], [3.079, 4.618, -2.721], [3.079, 7.696, -2.721], [0.0, 7.696, -2.721], [0.0, 10.775, -2.721], [1.539, 10.775, -1.633], [1.539, 1.539, -1.633], [4.618, 7.696, -1.633], [-1.539, 4.618, -1.633], [-1.539, 7.696, -1.633], [4.618, 4.618, -1.633], [1.539, 4.618, -1.633], [1.539, 7.696, -1.633], [-4.618, 6.157, -0.544], [1.539, 3.079, -0.544], [-1.539, 3.079, -0.544], [-1.539, 6.157, -0.544], [-1.539, 9.236, -0.544], [4.618, 6.157, -0.544], [1.539, 6.157, -0.544], [1.539, 9.236, -0.544], [-3.079, 3.079, 0.544], [-3.079, 6.157, 0.544], [0.0, 0.0, 0.544], [0.0, 3.079, 0.544], [0.0, 6.157, 0.544], [0.0, 9.236, 0.544], [3.079, 3.079, 0.544], [3.079, 6.157, 0.544], [-3.079, 4.618, 1.633], [-3.079, 7.696, 1.633], [0.0, 1.539, 1.633], [0.0, 4.618, 1.633], [0.0, 7.696, 1.633], [0.0, 10.775, 1.633], [3.079, 4.618, 1.633], [3.079, 7.696, 1.633], [4.618, 7.696, 2.721], [-1.539, 4.618, 2.721], [-4.618, 4.618, 2.721], [1.539, 1.539, 2.721], [1.539, 4.618, 2.721], [1.539, 7.696, 2.721], [-1.539, 7.696, 2.721], [4.618, 4.618, 2.721], [-1.539, 3.079, 3.81], [-1.539, 6.157, 3.81], [-4.618, 6.157, 3.81], [1.539, 3.079, 3.81], [1.539, 6.157, 3.81], [1.539, 9.236, 3.81], [-1.539, 9.236, 3.81], [4.618, 6.157, 3.81], [0.007, -0.01, 4.901], [0.006, 3.076, 4.895], [-3.082, 3.074, 4.9], [-3.083, 6.151, 4.906], [3.083, 3.083, 4.906], [3.082, 6.159, 4.9], [-0.007, 6.158, 4.895], [-0.007, 9.243, 4.901], [-0.0, 4.617, 5.972], [0.03, 1.529, 5.979], [-0.031, 7.704, 5.98], [-3.097, 4.603, 5.998], [-3.079, 7.695, 5.995], [3.098, 4.63, 5.998], [3.079, 7.695, 5.992], [-0.0, 10.773, 6.003], [1.544, 4.633, 7.054], [-1.544, 4.598, 7.054], [-1.501, 1.528, 7.051], [1.502, 7.703, 7.051], [-1.561, 7.698, 7.1], [-4.597, 7.692, 7.1], [1.521, 10.758, 7.117], [4.636, 4.631, 7.118], [1.504, 6.171, 8.113], [-1.506, 3.06, 8.114], [-1.562, 6.117, 8.146], [1.563, 3.115, 8.146], [1.486, 9.203, 8.193], [4.672, 6.185, 8.194], [-4.599, 6.134, 8.215], [-1.558, 9.254, 8.216], [3.094, 8.907, 9.151], [3.062, 6.478, 9.15], [0.018, 3.118, 9.215], [-0.017, 6.109, 9.215], [-3.052, 6.112, 9.3], [3.052, 3.126, 9.305], [-0.049, 9.166, 9.355], [-6.107, 6.221, 9.356], [-3.079, 7.694, 10.318], [0.942, 1.991, 11.013], [0.001, 4.608, 11.018], [-0.943, 7.228, 11.015], [0.002, 10.768, 11.042], [2.557, 5.532, 11.103], [-2.55, 3.678, 11.109], [3.081, 7.683, 12.052], [-3.077, 7.688, 12.173], [1.8, 10.213, 12.3], [4.361, 5.161, 12.301], [0.781, 6.496, 12.252], [-0.778, 2.718, 12.256], [-5.623, 6.397, 12.315], [-0.529, 8.979, 12.314], [-1.839, 5.408, 12.303], [1.841, 3.809, 12.304], [-2.452, 9.436, 13.623], [-3.702, 5.937, 13.622], [0.002, 4.608, 13.616], [1.297, 8.315, 13.623], [4.866, 7.054, 13.626], [-3.076, 7.686, 14.952], [1.885, 10.184, 14.87], [0.643, 6.464, 14.869], [-0.639, 2.75, 14.869], [4.276, 5.186, 14.871], [3.08, 7.685, 14.892], [1.85, 3.971, 14.87], [-5.567, 6.496, 14.88], [-0.586, 8.873, 14.878], [-1.847, 5.242, 14.87], [-1.204, 7.046, 16.212], [-2.455, 3.389, 16.193], [2.458, 5.823, 16.193], [1.207, 2.166, 16.211], [0.002, 10.762, 16.13], [-5.55, 6.439, 17.466], [-0.603, 8.929, 17.467], [-1.831, 5.211, 17.498], [3.08, 7.684, 17.482], [1.836, 4.001, 17.498], [0.625, 6.434, 17.502], [-0.621, 2.778, 17.502], [4.33, 5.228, 17.462], [-3.077, 7.684, 17.482], [1.83, 10.139, 17.462], [-3.715, 5.81, 18.753], [1.219, 8.305, 18.772], [0.003, 4.606, 18.835], [4.941, 7.062, 18.77], [-2.438, 9.558, 18.753], [4.302, 5.246, 20.093], [-3.076, 7.684, 20.009], [1.858, 10.121, 20.092], [0.582, 6.488, 20.093], [-0.577, 2.722, 20.09], [-1.887, 5.194, 20.082], [3.081, 7.684, 20.07], [1.892, 4.019, 20.084], [-5.521, 6.454, 20.09], [-0.634, 8.914, 20.092]]}}, {"contact_face": "(111)", "contact_strains_percent": [-3.0, -6.7], "area_angstrom2": 56.9, "formula": "C67Ni27Si112", "electron_barrier_eV": 0.78, "hole_barrier_eV": 1.45, "interface_energy_J_per_m2": 1.35, "k_mesh": [6, 4, 1], "largest_force_eV_per_angstrom": 0.068, "relaxation_settled": true, "thickest_mixed_layer_angstrom": 0.0, "contact_atoms": 67, "contact_atoms_over_3.6_angstrom_from_the_semiconductors": 43, "structure_from_the_learned_potential": {"lattice_angstrom": [[-6.157, 0.0, 0.0], [-3.079, -9.236, 0.0], [-1.856, 3.375, 40.456]], "species": ["Ni", "Ni", "Ni", "Ni", "Ni", "Si", "Si", "Si", "Si", "Si", "Si", "Si", "Si", "Si", "Si", "Ni", "Ni", "Ni", "Ni", "Ni", "C", "Si", "Si", "Si", "Si", "Si", "Si", "C", "C", "C", "C", "C", "C", "Si", "Si", "Si", "Si", "Si", "Si", "C", "C", "C", "C", "C", "C", "Si", "Si", "Si", "Si", "Si", "Si", "C", "C", "C", "C", "C", "C", "Si", "Si", "Si", "Si", "Si", "Si", "C", "C", "C", "C", "C", "C", "Si", "Si", "Si", "Si", "Si", "Si", "C", "C", "C", "C", "C", "C", "Si", "Si", "Si", "Si", "Si", "Si", "C", "C", "C", "C", "C", "C", "Si", "Si", "Si", "Si", "Si", "Si", "C", "C", "C", "C", "C", "C", "Si", "Si", "Si", "Si", "Si", "Si", "C", "C", "C", "C", "C", "C", "Si", "Si", "Si", "Si", "Si", "Si", "C", "C", "C", "C", "C", "C", "Si", "Si", "Si", "Si", "Si", "Si", "C", "C", "C", "C", "C", "C", "Si", "Si", "Si", "Si", "Si", "Si", "C", "C", "C", "C", "C", "C", "Si", "Si", "Si", "Si", "Si", "Si", "Ni", "Ni", "Ni", "Ni", "Ni", "Ni", "Ni", "Si", "Si", "Si", "Si", "Si", "Si", "Si", "Si", "Si", "Si", "Ni", "Ni", "Ni", "Ni", "Ni", "Si", "Si", "Si", "Si", "Si", "Si", "Si", "Si", "Si", "Si", "Ni", "Ni", "Ni", "Ni", "Ni", "Si", "Si", "Si", "Si", "Si", "Si", "Si", "Si", "Si", "Si"], "cartesian_positions_angstrom": [[-8.676, -7.986, -17.52], [-2.521, -4.312, -17.518], [-5.565, -2.419, -17.471], [-2.489, -0.641, -17.475], [-5.556, -6.149, -17.441], [-7.674, -6.149, -16.572], [-1.477, -2.524, -16.528], [-4.555, -0.538, -16.526], [-4.61, -8.051, -16.503], [-4.61, -4.246, -16.501], [-8.75, -7.897, -15.137], [-2.591, -4.406, -15.134], [-5.588, -6.15, -15.059], [-2.456, -0.826, -15.02], [-5.535, -2.234, -15.013], [-7.672, -6.153, -14.301], [-1.455, -2.76, -14.269], [-4.532, -0.301, -14.267], [-4.667, -8.194, -14.21], [-4.665, -4.104, -14.209], [-4.65, -6.153, -13.448], [-3.048, -3.111, -12.608], [-9.208, -9.189, -12.607], [-3.034, -6.151, -12.556], [-6.179, -9.179, -12.537], [-6.184, -3.118, -12.536], [-6.222, -6.15, -12.474], [-3.07, -1.534, -11.498], [-6.149, -1.53, -11.498], [-3.051, -4.611, -11.438], [-3.051, -7.69, -11.436], [-6.192, -7.686, -11.385], [-6.194, -4.614, -11.386], [-1.535, -1.54, -10.389], [-4.613, -1.527, -10.39], [-4.61, -4.61, -10.357], [-4.609, -7.691, -10.356], [-1.555, -4.606, -10.314], [-7.712, -7.696, -10.314], [-4.616, -3.061, -9.281], [-1.537, -0.006, -9.281], [-4.614, -6.15, -9.264], [-4.62, -0.011, -9.259], [-1.542, -3.056, -9.258], [-7.704, -6.151, -9.236], [-6.154, -3.067, -8.176], [-3.076, -0.003, -8.176], [-3.082, -3.063, -8.172], [-6.16, -0.006, -8.173], [-6.154, -6.153, -8.167], [-3.084, -6.153, -8.16], [-6.155, -7.697, -7.083], [-6.155, -4.61, -7.084], [-3.082, -7.699, -7.081], [-3.082, -4.607, -7.081], [-6.158, -1.537, -7.077], [-3.079, -1.533, -7.076], [-1.539, -4.613, -5.993], [-7.697, -7.696, -5.992], [-4.619, -7.697, -5.989], [-4.618, -4.613, -5.989], [-4.618, -1.536, -5.987], [-1.54, -1.538, -5.987], [-1.54, -3.077, -4.9], [-1.54, 0.001, -4.899], [-4.618, -3.076, -4.899], [-4.618, 0.002, -4.9], [-7.696, -6.155, -4.904], [-4.618, -6.155, -4.902], [-6.157, -6.157, -3.81], [-6.157, -3.079, -3.81], [-3.079, -6.157, -3.81], [-3.079, -3.079, -3.81], [-3.079, 0.0, -3.81], [0.0, 0.0, -3.81], [-6.157, -4.618, -2.721], [-6.157, -1.539, -2.721], [-3.079, -4.618, -2.721], [-3.079, -1.539, -2.721], [-6.157, -7.696, -2.721], [-3.079, -7.696, -2.721], [-4.618, -7.696, -1.633], [-4.618, -4.618, -1.633], [-7.696, -7.696, -1.633], [-1.539, -4.618, -1.633], [-1.539, -1.539, -1.633], [-4.618, -1.539, -1.633], [-4.618, -6.157, -0.544], [-4.618, -3.079, -0.544], [-7.696, -6.157, -0.544], [-1.539, -3.079, -0.544], [-1.539, 0.0, -0.544], [-4.618, 0.0, -0.544], [-3.079, -9.236, 0.544], [-3.079, -6.157, 0.544], [-6.157, -9.236, 0.544], [-6.157, -6.157, 0.544], [-6.157, -3.079, 0.544], [-3.079, -3.079, 0.544], [-3.079, -7.696, 1.633], [-3.079, -4.618, 1.633], [-6.157, -7.696, 1.633], [-6.157, -4.618, 1.633], [-6.157, -1.539, 1.633], [-3.079, -1.539, 1.633], [-4.618, -1.539, 2.721], [-7.696, -7.696, 2.721], [-1.539, -1.539, 2.721], [-4.618, -7.696, 2.721], [-4.618, -4.618, 2.721], [-1.539, -4.618, 2.721], [-7.696, -9.236, 3.81], [-7.696, -6.157, 3.81], [-4.618, -9.236, 3.81], [-4.618, -6.157, 3.81], [-4.618, -3.079, 3.81], [-1.539, -3.079, 3.81], [-3.079, -3.083, 4.9], [-6.157, -9.237, 4.9], [-6.156, -3.082, 4.899], [-3.078, -9.237, 4.9], [-3.079, -6.157, 4.899], [-6.156, -6.156, 4.899], [-6.156, -1.545, 5.988], [-6.156, -7.695, 5.987], [-3.079, -7.696, 5.989], [-3.078, -1.544, 5.988], [-6.154, -4.62, 5.994], [-3.083, -4.62, 5.994], [-1.539, -4.622, 7.076], [-1.537, -1.543, 7.075], [-7.695, -7.7, 7.075], [-4.618, -1.552, 7.078], [-4.618, -7.691, 7.078], [-4.618, -4.622, 7.095], [-4.612, -0.012, 8.157], [-4.611, -9.231, 8.158], [-1.541, -3.084, 8.165], [-7.701, -6.159, 8.166], [-4.621, -3.08, 8.192], [-4.62, -6.164, 8.194], [-3.069, -0.016, 9.241], [-9.225, -9.231, 9.243], [-3.065, -3.089, 9.27], [-6.178, -6.166, 9.272], [-6.177, -3.08, 9.273], [-3.064, -6.16, 9.274], [-6.181, -7.73, 10.332], [-6.181, -1.515, 10.335], [-3.024, -1.543, 10.348], [-3.022, -7.708, 10.356], [-3.09, -4.623, 10.362], [-6.206, -4.624, 10.362], [-4.599, -1.503, 11.322], [-4.601, -7.749, 11.324], [-4.655, -4.624, 11.455], [-1.579, -4.618, 11.514], [-1.51, -1.459, 11.561], [-7.659, -7.79, 11.566], [-5.172, -6.424, 12.983], [-5.156, -2.83, 12.986], [-1.43, -3.11, 13.272], [-7.599, -6.13, 13.274], [-4.487, -8.815, 13.276], [-4.371, -0.492, 13.298], [-3.656, -4.626, 13.55], [-6.387, -1.228, 14.1], [-6.071, -4.623, 14.119], [-6.429, -7.988, 14.124], [-3.352, -6.74, 14.183], [-3.337, -2.522, 14.205], [-4.32, -8.448, 15.585], [-4.307, -0.792, 15.605], [-1.246, -2.836, 15.631], [-7.417, -6.388, 15.643], [-4.209, -4.614, 15.737], [-6.357, -4.614, 16.547], [-6.362, -0.977, 16.551], [-6.363, -8.25, 16.561], [-3.306, -6.528, 16.599], [-3.298, -2.703, 16.607], [-5.37, -2.783, 17.418], [-2.286, -0.88, 17.412], [-8.448, -8.348, 17.406], [-5.372, -6.446, 17.424], [-2.291, -4.616, 17.412], [-3.284, -6.482, 18.905], [-6.358, -4.619, 18.887], [-3.28, -2.75, 18.911], [-6.362, -0.936, 18.883], [-6.359, -8.3, 18.891], [-8.438, -8.325, 19.764], [-5.366, -6.46, 19.776], [-2.279, -4.618, 19.764], [-5.369, -2.776, 19.766], [-2.275, -0.91, 19.79], [-4.36, -4.617, 20.639], [-1.286, -2.769, 20.665], [-4.361, -0.931, 20.641], [-4.355, -8.3, 20.662], [-7.442, -6.475, 20.657], [-8.43, -8.322, 22.122], [-5.354, -6.462, 22.124], [-2.268, -4.628, 22.144], [-5.363, -2.774, 22.107], [-2.268, -0.917, 22.152]]}, "structure_relaxed_in_r2scan": {"lattice_angstrom": [[-6.157, 0.0, 0.0], [-3.079, -9.236, 0.0], [-1.908, 3.402, 40.486]], "species": ["Ni", "Ni", "Ni", "Ni", "Ni", "Si", "Si", "Si", "Si", "Si", "Si", "Si", "Si", "Si", "Si", "Ni", "Ni", "Ni", "Ni", "Ni", "C", "Si", "Si", "Si", "Si", "Si", "Si", "C", "C", "C", "C", "C", "C", "Si", "Si", "Si", "Si", "Si", "Si", "C", "C", "C", "C", "C", "C", "Si", "Si", "Si", "Si", "Si", "Si", "C", "C", "C", "C", "C", "C", "Si", "Si", "Si", "Si", "Si", "Si", "C", "C", "C", "C", "C", "C", "Si", "Si", "Si", "Si", "Si", "Si", "C", "C", "C", "C", "C", "C", "Si", "Si", "Si", "Si", "Si", "Si", "C", "C", "C", "C", "C", "C", "Si", "Si", "Si", "Si", "Si", "Si", "C", "C", "C", "C", "C", "C", "Si", "Si", "Si", "Si", "Si", "Si", "C", "C", "C", "C", "C", "C", "Si", "Si", "Si", "Si", "Si", "Si", "C", "C", "C", "C", "C", "C", "Si", "Si", "Si", "Si", "Si", "Si", "C", "C", "C", "C", "C", "C", "Si", "Si", "Si", "Si", "Si", "Si", "C", "C", "C", "C", "C", "C", "Si", "Si", "Si", "Si", "Si", "Si", "Ni", "Ni", "Ni", "Ni", "Ni", "Ni", "Ni", "Si", "Si", "Si", "Si", "Si", "Si", "Si", "Si", "Si", "Si", "Ni", "Ni", "Ni", "Ni", "Ni", "Si", "Si", "Si", "Si", "Si", "Si", "Si", "Si", "Si", "Si", "Ni", "Ni", "Ni", "Ni", "Ni", "Si", "Si", "Si", "Si", "Si", "Si", "Si", "Si", "Si", "Si"], "cartesian_positions_angstrom": [[-8.689, -7.995, -17.518], [-2.537, -4.328, -17.527], [-5.57, -2.42, -17.469], [-2.503, -0.66, -17.489], [-5.559, -6.166, -17.464], [-7.665, -6.158, -16.575], [-1.482, -2.542, -16.541], [-4.556, -0.541, -16.525], [-4.622, -8.069, -16.491], [-4.624, -4.264, -16.488], [-8.762, -7.906, -15.132], [-2.622, -4.401, -15.141], [-5.596, -6.161, -15.048], [-2.457, -0.84, -15.024], [-5.53, -2.245, -15.032], [-7.702, -6.143, -14.307], [-1.445, -2.778, -14.289], [-4.521, -0.302, -14.278], [-4.684, -8.212, -14.216], [-4.698, -4.113, -14.214], [-4.662, -6.17, -13.438], [-3.056, -3.11, -12.604], [-9.216, -9.203, -12.598], [-3.043, -6.159, -12.56], [-6.174, -9.195, -12.529], [-6.183, -3.123, -12.532], [-6.242, -6.163, -12.479], [-3.07, -1.544, -11.492], [-6.15, -1.539, -11.495], [-3.051, -4.617, -11.448], [-3.05, -7.698, -11.443], [-6.196, -7.698, -11.395], [-6.197, -4.623, -11.399], [-1.535, -1.549, -10.383], [-4.613, -1.533, -10.384], [-4.611, -4.623, -10.366], [-4.611, -7.694, -10.362], [-1.557, -4.614, -10.318], [-7.713, -7.705, -10.315], [-4.616, -3.073, -9.284], [-1.537, -0.011, -9.283], [-4.614, -6.158, -9.266], [-4.621, -0.017, -9.258], [-1.542, -3.066, -9.259], [-7.703, -6.159, -9.239], [-6.155, -3.077, -8.178], [-3.076, -0.004, -8.178], [-3.082, -3.071, -8.175], [-6.16, -0.009, -8.175], [-6.156, -6.159, -8.171], [-3.083, -6.158, -8.163], [-6.155, -7.701, -7.083], [-6.154, -4.617, -7.085], [-3.083, -7.702, -7.082], [-3.084, -4.614, -7.083], [-6.16, -1.543, -7.083], [-3.08, -1.538, -7.082], [-1.541, -4.615, -5.995], [-7.698, -7.699, -5.992], [-4.619, -7.7, -5.989], [-4.619, -4.614, -5.989], [-4.62, -1.538, -5.992], [-1.541, -1.542, -5.99], [-1.539, -3.079, -4.9], [-1.54, -0.003, -4.9], [-4.618, -3.076, -4.899], [-4.618, -0.002, -4.9], [-7.696, -6.156, -4.905], [-4.618, -6.157, -4.902], [-6.157, -6.157, -3.81], [-6.157, -3.079, -3.81], [-3.079, -6.157, -3.81], [-3.079, -3.079, -3.81], [-3.079, 0.0, -3.81], [0.0, 0.0, -3.81], [-6.157, -4.618, -2.721], [-6.157, -1.539, -2.721], [-3.079, -4.618, -2.721], [-3.079, -1.539, -2.721], [-6.157, -7.696, -2.721], [-3.079, -7.696, -2.721], [-4.618, -7.696, -1.633], [-4.618, -4.618, -1.633], [-7.696, -7.696, -1.633], [-1.539, -4.618, -1.633], [-1.539, -1.539, -1.633], [-4.618, -1.539, -1.633], [-4.618, -6.157, -0.544], [-4.618, -3.079, -0.544], [-7.696, -6.157, -0.544], [-1.539, -3.079, -0.544], [-1.539, 0.0, -0.544], [-4.618, 0.0, -0.544], [-3.079, -9.236, 0.544], [-3.079, -6.157, 0.544], [-6.157, -9.236, 0.544], [-6.157, -6.157, 0.544], [-6.157, -3.079, 0.544], [-3.079, -3.079, 0.544], [-3.079, -7.696, 1.633], [-3.079, -4.618, 1.633], [-6.157, -7.696, 1.633], [-6.157, -4.618, 1.633], [-6.157, -1.539, 1.633], [-3.079, -1.539, 1.633], [-4.618, -1.539, 2.721], [-7.696, -7.696, 2.721], [-1.539, -1.539, 2.721], [-4.618, -7.696, 2.721], [-4.618, -4.618, 2.721], [-1.539, -4.618, 2.721], [-7.696, -9.236, 3.81], [-7.696, -6.157, 3.81], [-4.618, -9.236, 3.81], [-4.618, -6.157, 3.81], [-4.618, -3.079, 3.81], [-1.539, -3.079, 3.81], [-3.079, -3.08, 4.901], [-6.157, -9.236, 4.901], [-6.156, -3.081, 4.9], [-3.079, -9.236, 4.902], [-3.079, -6.155, 4.902], [-6.156, -6.155, 4.901], [-6.157, -1.544, 5.988], [-6.156, -7.693, 5.988], [-3.079, -7.694, 5.99], [-3.078, -1.541, 5.99], [-6.154, -4.618, 5.996], [-3.082, -4.616, 5.996], [-1.539, -4.616, 7.081], [-1.538, -1.537, 7.077], [-7.695, -7.698, 7.078], [-4.618, -1.547, 7.08], [-4.619, -7.69, 7.082], [-4.618, -4.617, 7.1], [-4.61, -0.01, 8.159], [-4.612, -9.228, 8.161], [-1.542, -3.076, 8.166], [-7.698, -6.156, 8.164], [-4.619, -3.075, 8.196], [-4.619, -6.161, 8.195], [-3.069, -0.013, 9.244], [-9.225, -9.224, 9.242], [-3.062, -3.084, 9.279], [-6.179, -6.163, 9.272], [-6.179, -3.072, 9.273], [-3.061, -6.152, 9.277], [-6.176, -7.73, 10.328], [-6.175, -1.507, 10.331], [-3.024, -1.537, 10.364], [-3.024, -7.701, 10.361], [-3.09, -4.619, 10.372], [-6.21, -4.618, 10.357], [-4.606, -1.513, 11.335], [-4.608, -7.712, 11.33], [-4.672, -4.619, 11.457], [-1.569, -4.619, 11.511], [-1.495, -1.452, 11.551], [-7.65, -7.779, 11.547], [-5.112, -6.378, 13.019], [-5.114, -2.851, 13.02], [-1.404, -3.105, 13.278], [-7.558, -6.138, 13.272], [-4.413, -8.788, 13.281], [-4.423, -0.432, 13.287], [-3.47, -4.613, 13.521], [-6.386, -1.237, 14.098], [-6.046, -4.619, 14.096], [-6.373, -7.995, 14.104], [-3.299, -6.761, 14.189], [-3.301, -2.46, 14.182], [-4.308, -8.46, 15.568], [-4.308, -0.759, 15.574], [-1.246, -2.842, 15.627], [-7.403, -6.388, 15.627], [-4.196, -4.604, 15.661], [-6.333, -4.617, 16.536], [-6.348, -0.985, 16.549], [-6.344, -8.241, 16.563], [-3.305, -6.524, 16.581], [-3.296, -2.689, 16.588], [-5.362, -2.787, 17.435], [-2.276, -0.874, 17.432], [-8.441, -8.346, 17.412], [-5.363, -6.441, 17.454], [-2.284, -4.61, 17.381], [-3.31, -6.482, 18.883], [-6.376, -4.616, 18.867], [-3.302, -2.731, 18.893], [-6.38, -0.939, 18.865], [-6.376, -8.287, 18.885], [-8.463, -8.322, 19.763], [-5.388, -6.448, 19.799], [-2.306, -4.612, 19.761], [-5.392, -2.775, 19.762], [-2.289, -0.892, 19.82], [-4.391, -4.6, 20.674], [-1.304, -2.76, 20.698], [-4.394, -0.929, 20.666], [-4.377, -8.279, 20.702], [-7.472, -6.469, 20.68], [-8.489, -8.316, 22.123], [-5.414, -6.439, 22.141], [-2.33, -4.613, 22.165], [-5.41, -2.763, 22.098], [-2.324, -0.898, 22.184]]}}, {"contact_face": "(110)", "contact_strains_percent": [-1.0, -6.7], "area_angstrom2": 56.9, "formula": "C60Ni23Si104", "electron_barrier_eV": 0.42, "hole_barrier_eV": 1.8, "interface_energy_J_per_m2": 1.63, "rough_electron_barriers_at_the_semiconductors_upper_and_lower_faces_from_the_field_in_its_middle_eV": [0.23, 0.61], "k_mesh": [4, 4, 1], "largest_force_eV_per_angstrom": 0.038, "relaxation_settled": true, "thickest_mixed_layer_angstrom": 0.0, "contact_atoms": 61, "contact_atoms_over_3.6_angstrom_from_the_semiconductors": 45, "structure_from_the_learned_potential": {"lattice_angstrom": [[6.157, 0.0, 0.0], [0.0, 9.236, 0.0], [1.679, -3.449, 37.576]], "species": ["Ni", "Ni", "Ni", "Si", "Si", "Si", "Si", "Si", "Si", "Ni", "Ni", "Si", "Si", "Si", "Si", "Ni", "Si", "Si", "Si", "Si", "Si", "Si", "C", "C", "C", "C", "C", "C", "Si", "Si", "Si", "Si", "Si", "Si", "C", "C", "C", "C", "C", "C", "Si", "Si", "Si", "Si", "Si", "Si", "C", "C", "C", "C", "C", "C", "Si", "Si", "Si", "Si", "Si", "Si", "C", "C", "C", "C", "C", "C", "Si", "Si", "Si", "Si", "Si", "Si", "C", "C", "C", "C", "C", "C", "Si", "Si", "Si", "Si", "Si", "Si", "C", "C", "C", "C", "C", "C", "Si", "Si", "Si", "Si", "Si", "Si", "C", "C", "C", "C", "C", "C", "Si", "Si", "Si", "Si", "Si", "Si", "C", "C", "C", "C", "C", "C", "Si", "Si", "Si", "Si", "Si", "Si", "C", "C", "C", "C", "C", "C", "Si", "Si", "Si", "Si", "Si", "Si", "C", "C", "C", "C", "C", "C", "Si", "Si", "Si", "Si", "Si", "Si", "Ni", "Si", "Si", "Ni", "Ni", "Si", "Si", "Ni", "Ni", "Si", "Si", "Ni", "Si", "Si", "Ni", "Si", "Si", "Ni", "Si", "Si", "Si", "Si", "Si", "Si", "Ni", "Ni", "Ni", "Si", "Si", "Si", "Si", "Si", "Si", "Ni", "Ni", "Ni", "Si", "Si", "Si", "Si", "Si", "Si", "Ni", "Ni", "Ni"], "cartesian_positions_angstrom": [[3.078, 4.628, -14.378], [5.106, 1.543, -14.379], [1.047, 7.712, -14.37], [3.126, 6.934, -14.323], [3.03, 2.322, -14.312], [1.041, 0.766, -14.286], [5.112, 8.489, -14.3], [5.215, 3.807, -14.149], [0.941, 5.449, -14.144], [4.122, 7.675, -12.451], [2.037, 1.582, -12.44], [2.12, 3.844, -12.419], [4.044, 5.412, -12.423], [2.001, 8.511, -12.386], [4.159, 0.744, -12.389], [6.16, 4.625, -12.233], [4.93, 7.713, -10.344], [1.224, 1.532, -10.34], [1.26, 4.625, -10.301], [4.897, 4.619, -10.303], [4.981, 1.483, -10.304], [1.176, 7.763, -10.303], [1.56, 6.184, -9.316], [4.598, 3.062, -9.315], [1.499, 3.085, -9.26], [4.658, 6.161, -9.263], [4.635, 9.222, -9.223], [1.52, 0.022, -9.219], [3.061, 3.073, -8.216], [3.096, 6.17, -8.216], [3.078, 0.004, -8.192], [6.139, 3.082, -8.15], [0.019, 6.163, -8.151], [6.156, 0.005, -8.112], [3.078, 4.622, -7.12], [3.075, 1.548, -7.099], [3.082, 7.694, -7.098], [-0.001, 4.622, -7.076], [0.01, 7.69, -7.056], [6.145, 1.554, -7.055], [1.548, 4.618, -5.996], [4.608, 4.623, -5.996], [1.543, 1.546, -5.988], [4.614, 7.694, -5.988], [4.603, 1.547, -5.984], [1.552, 7.693, -5.985], [1.542, 3.082, -4.901], [1.544, 6.154, -4.901], [1.542, 0.002, -4.902], [4.613, 3.086, -4.901], [4.614, 6.157, -4.901], [4.614, 0.001, -4.902], [3.079, 0.0, -3.81], [3.079, 3.079, -3.81], [3.079, 6.157, -3.81], [6.157, 0.0, -3.81], [6.157, 3.079, -3.81], [6.157, 6.157, -3.81], [3.079, 1.539, -2.721], [3.079, 4.618, -2.721], [3.079, 7.696, -2.721], [6.157, 1.539, -2.721], [6.157, 4.618, -2.721], [6.157, 7.696, -2.721], [4.618, 7.696, -1.633], [4.618, 1.539, -1.633], [4.618, 4.618, -1.633], [1.539, 7.696, -1.633], [1.539, 1.539, -1.633], [1.539, 4.618, -1.633], [4.618, 0.0, -0.544], [4.618, 3.079, -0.544], [4.618, 6.157, -0.544], [1.539, 0.0, -0.544], [1.539, 3.079, -0.544], [1.539, 6.157, -0.544], [0.0, 6.157, 0.544], [0.0, 0.0, 0.544], [0.0, 3.079, 0.544], [3.079, 6.157, 0.544], [3.079, 0.0, 0.544], [3.079, 3.079, 0.544], [0.0, 7.696, 1.633], [0.0, 1.539, 1.633], [0.0, 4.618, 1.633], [3.079, 7.696, 1.633], [3.079, 1.539, 1.633], [3.079, 4.618, 1.633], [1.539, 4.618, 2.721], [1.539, 7.696, 2.721], [1.539, 1.539, 2.721], [4.618, 4.618, 2.721], [4.618, 7.696, 2.721], [4.618, 1.539, 2.721], [1.539, 6.157, 3.81], [1.539, 0.0, 3.81], [1.539, 3.079, 3.81], [4.618, 6.157, 3.81], [4.618, 0.0, 3.81], [4.618, 3.079, 3.81], [3.078, 3.074, 4.898], [3.079, 6.16, 4.896], [3.078, -0.004, 4.895], [6.158, 3.075, 4.898], [6.157, 6.159, 4.896], [6.158, -0.003, 4.895], [0.002, 4.62, 5.986], [3.078, 4.62, 5.986], [0.001, 1.531, 5.991], [3.081, 1.529, 5.991], [3.075, 7.698, 5.996], [6.157, 7.698, 5.995], [4.619, 4.614, 7.066], [1.54, 4.62, 7.072], [1.542, 1.526, 7.074], [4.616, 7.702, 7.079], [4.62, 1.527, 7.079], [1.538, 7.693, 7.087], [1.559, 3.072, 8.146], [4.608, 6.161, 8.156], [4.63, 3.071, 8.155], [1.532, 9.225, 8.193], [1.528, 6.158, 8.194], [4.616, 9.23, 8.203], [0.028, 3.067, 9.217], [3.09, 3.079, 9.235], [3.094, 6.143, 9.257], [6.115, 6.147, 9.257], [3.067, 0.006, 9.284], [6.158, 9.23, 9.292], [6.156, 4.599, 10.303], [3.112, 4.609, 10.341], [0.057, 1.544, 10.349], [3.099, 1.558, 10.356], [3.046, 7.689, 10.366], [6.08, 7.685, 10.417], [1.537, 4.714, 11.373], [1.49, 7.388, 11.4], [4.661, 4.214, 11.402], [4.682, 1.807, 11.432], [1.582, 1.683, 11.446], [4.532, 7.73, 11.504], [1.614, 6.01, 13.248], [1.605, 3.414, 13.392], [4.081, 0.422, 13.426], [5.779, 4.52, 13.489], [1.934, 1.2, 13.561], [3.678, 5.034, 13.544], [1.828, 8.265, 13.535], [5.77, 1.989, 13.587], [3.961, 7.301, 13.615], [4.867, 3.43, 15.268], [0.706, 0.481, 15.323], [0.761, 7.375, 15.417], [2.847, 6.554, 15.466], [0.604, 5.094, 15.421], [2.712, 4.24, 15.487], [4.802, 8.127, 15.508], [2.7, 1.969, 15.533], [4.759, 1.151, 15.603], [5.749, 1.983, 17.444], [1.663, 8.143, 17.377], [3.7, 5.036, 17.405], [1.718, 3.468, 17.389], [3.776, 0.386, 17.442], [5.869, 6.562, 17.342], [1.676, 1.177, 17.467], [3.766, 7.332, 17.462], [5.782, 4.264, 17.37], [2.656, 1.964, 19.413], [4.731, 8.129, 19.385], [0.608, 5.047, 19.331], [4.8, 3.472, 19.334], [0.7, 0.393, 19.398], [2.756, 6.543, 19.356], [4.755, 1.182, 19.392], [0.668, 7.336, 19.332], [2.698, 4.25, 19.35], [5.751, 1.97, 21.33], [1.638, 8.125, 21.33], [3.683, 5.054, 21.312], [1.719, 3.466, 21.336], [3.761, 0.391, 21.331], [5.832, 6.539, 21.297], [1.675, 1.176, 21.38], [3.735, 7.332, 21.286], [5.778, 4.262, 21.26]]}, "structure_relaxed_in_r2scan": {"lattice_angstrom": [[6.157, 0.0, 0.0], [0.0, 9.236, 0.0], [1.678, -3.376, 37.592]], "species": ["Ni", "Ni", "Ni", "Si", "Si", "Si", "Si", "Si", "Si", "Ni", "Ni", "Si", "Si", "Si", "Si", "Ni", "Si", "Si", "Si", "Si", "Si", "Si", "C", "C", "C", "C", "C", "C", "Si", "Si", "Si", "Si", "Si", "Si", "C", "C", "C", "C", "C", "C", "Si", "Si", "Si", "Si", "Si", "Si", "C", "C", "C", "C", "C", "C", "Si", "Si", "Si", "Si", "Si", "Si", "C", "C", "C", "C", "C", "C", "Si", "Si", "Si", "Si", "Si", "Si", "C", "C", "C", "C", "C", "C", "Si", "Si", "Si", "Si", "Si", "Si", "C", "C", "C", "C", "C", "C", "Si", "Si", "Si", "Si", "Si", "Si", "C", "C", "C", "C", "C", "C", "Si", "Si", "Si", "Si", "Si", "Si", "C", "C", "C", "C", "C", "C", "Si", "Si", "Si", "Si", "Si", "Si", "C", "C", "C", "C", "C", "C", "Si", "Si", "Si", "Si", "Si", "Si", "C", "C", "C", "C", "C", "C", "Si", "Si", "Si", "Si", "Si", "Si", "Ni", "Si", "Si", "Ni", "Ni", "Si", "Si", "Ni", "Ni", "Si", "Si", "Ni", "Si", "Si", "Ni", "Si", "Si", "Ni", "Si", "Si", "Si", "Si", "Si", "Si", "Ni", "Ni", "Ni", "Si", "Si", "Si", "Si", "Si", "Si", "Ni", "Ni", "Ni", "Si", "Si", "Si", "Si", "Si", "Si", "Ni", "Ni", "Ni"], "cartesian_positions_angstrom": [[3.084, 4.618, -14.354], [5.139, 1.546, -14.392], [1.043, 7.69, -14.412], [3.133, 6.932, -14.334], [3.047, 2.303, -14.314], [1.051, 0.731, -14.279], [5.129, 8.503, -14.298], [5.234, 3.799, -14.172], [0.935, 5.437, -14.174], [4.125, 7.674, -12.466], [2.047, 1.567, -12.449], [2.127, 3.818, -12.411], [4.044, 5.427, -12.42], [2.001, 8.503, -12.408], [4.174, 0.733, -12.408], [6.162, 4.622, -12.214], [4.922, 7.703, -10.357], [1.237, 1.537, -10.35], [1.292, 4.624, -10.293], [4.866, 4.614, -10.296], [4.989, 1.478, -10.312], [1.168, 7.762, -10.315], [1.552, 6.185, -9.31], [4.603, 3.055, -9.31], [1.509, 3.088, -9.256], [4.647, 6.153, -9.261], [4.636, 9.217, -9.227], [1.52, 0.02, -9.225], [3.064, 3.072, -8.211], [3.093, 6.166, -8.213], [3.078, 0.001, -8.204], [6.145, 3.076, -8.147], [0.01, 6.163, -8.148], [6.156, 0.001, -8.122], [3.078, 4.619, -7.113], [3.075, 1.544, -7.099], [3.081, 7.694, -7.099], [-0.001, 4.62, -7.071], [0.008, 7.689, -7.055], [6.148, 1.548, -7.055], [1.549, 4.616, -5.994], [4.607, 4.622, -5.994], [1.545, 1.543, -5.99], [4.611, 7.693, -5.99], [4.603, 1.545, -5.988], [1.554, 7.692, -5.988], [1.543, 3.08, -4.899], [1.544, 6.153, -4.9], [1.543, -0.0, -4.901], [4.613, 3.083, -4.9], [4.613, 6.157, -4.899], [4.614, 0.001, -4.901], [3.079, 0.0, -3.81], [3.079, 3.079, -3.81], [3.079, 6.157, -3.81], [6.157, 0.0, -3.81], [6.157, 3.079, -3.81], [6.157, 6.157, -3.81], [3.079, 1.539, -2.721], [3.079, 4.618, -2.721], [3.079, 7.696, -2.721], [6.157, 1.539, -2.721], [6.157, 4.618, -2.721], [6.157, 7.696, -2.721], [4.618, 7.696, -1.633], [4.618, 1.539, -1.633], [4.618, 4.618, -1.633], [1.539, 7.696, -1.633], [1.539, 1.539, -1.633], [1.539, 4.618, -1.633], [4.618, 0.0, -0.544], [4.618, 3.079, -0.544], [4.618, 6.157, -0.544], [1.539, 0.0, -0.544], [1.539, 3.079, -0.544], [1.539, 6.157, -0.544], [0.0, 6.157, 0.544], [0.0, 0.0, 0.544], [0.0, 3.079, 0.544], [3.079, 6.157, 0.544], [3.079, 0.0, 0.544], [3.079, 3.079, 0.544], [0.0, 7.696, 1.633], [0.0, 1.539, 1.633], [0.0, 4.618, 1.633], [3.079, 7.696, 1.633], [3.079, 1.539, 1.633], [3.079, 4.618, 1.633], [1.539, 4.618, 2.721], [1.539, 7.696, 2.721], [1.539, 1.539, 2.721], [4.618, 4.618, 2.721], [4.618, 7.696, 2.721], [4.618, 1.539, 2.721], [1.539, 6.157, 3.81], [1.539, 0.0, 3.81], [1.539, 3.079, 3.81], [4.618, 6.157, 3.81], [4.618, 0.0, 3.81], [4.618, 3.079, 3.81], [3.077, 3.069, 4.902], [3.079, 6.153, 4.9], [3.078, -0.008, 4.898], [6.157, 3.07, 4.9], [6.156, 6.153, 4.899], [6.157, -0.008, 4.898], [-0.0, 4.611, 5.987], [3.077, 4.611, 5.989], [-0.002, 1.524, 5.993], [3.079, 1.521, 5.995], [3.074, 7.691, 5.996], [6.156, 7.691, 5.994], [4.618, 4.601, 7.072], [1.536, 4.61, 7.077], [1.538, 1.514, 7.08], [4.616, 7.692, 7.081], [4.618, 1.518, 7.088], [1.535, 7.682, 7.09], [1.549, 3.06, 8.144], [4.61, 6.146, 8.147], [4.626, 3.058, 8.168], [1.531, 9.212, 8.192], [1.525, 6.144, 8.191], [4.616, 9.217, 8.205], [0.029, 3.051, 9.232], [3.073, 3.062, 9.241], [3.096, 6.13, 9.249], [6.11, 6.124, 9.262], [3.065, -0.02, 9.291], [6.158, 9.208, 9.302], [6.152, 4.58, 10.315], [3.099, 4.599, 10.324], [0.055, 1.524, 10.36], [3.084, 1.533, 10.357], [3.051, 7.661, 10.362], [6.088, 7.653, 10.416], [1.538, 4.784, 11.378], [1.498, 7.352, 11.422], [4.636, 4.181, 11.401], [4.671, 1.794, 11.438], [1.576, 1.578, 11.462], [4.536, 7.654, 11.493], [1.693, 5.993, 13.385], [1.662, 3.434, 13.317], [4.083, 0.501, 13.468], [5.838, 4.5, 13.497], [1.939, 1.248, 13.572], [3.8, 5.19, 13.481], [1.788, 8.316, 13.501], [5.785, 2.012, 13.613], [3.954, 7.435, 13.595], [4.867, 3.479, 15.25], [0.705, 0.526, 15.317], [0.76, 7.452, 15.442], [2.862, 6.671, 15.457], [0.571, 5.172, 15.409], [2.706, 4.35, 15.391], [4.8, 8.203, 15.51], [2.705, 2.057, 15.498], [4.764, 1.221, 15.659], [5.754, 2.064, 17.47], [1.679, 8.22, 17.373], [3.692, 5.104, 17.343], [1.722, 3.53, 17.314], [3.783, 0.429, 17.475], [5.877, 6.631, 17.357], [1.685, 1.252, 17.472], [3.773, 7.385, 17.48], [5.779, 4.339, 17.353], [2.665, 2.035, 19.42], [4.75, 8.192, 19.389], [0.613, 5.126, 19.316], [4.803, 3.524, 19.32], [0.712, 0.44, 19.405], [2.768, 6.586, 19.368], [4.768, 1.24, 19.421], [0.688, 7.402, 19.329], [2.697, 4.304, 19.284], [5.754, 2.049, 21.359], [1.654, 8.19, 21.318], [3.686, 5.115, 21.291], [1.729, 3.518, 21.3], [3.778, 0.428, 21.357], [5.854, 6.594, 21.312], [1.684, 1.234, 21.372], [3.751, 7.384, 21.286], [5.789, 4.326, 21.236]]}}], "notes_on_the_results": {"notes": ["the search could add or remove atoms at the chemical potentials given, as if from a reservoir, and the interface energy includes what that gained; had the two crystals been their only source, with pure elements left over, the same cells would give 1.80 J/m², or less if those elements reacted in turn"]}, "run_times": ["structure search with the learned potential PET-MAD, 3 runs (187 to 236 atoms): 1,174 to 1,555 s each on 16 vCPUs (AMD EPYC).", "r²SCAN relaxation in our DFT code, 3 runs (187 to 236 atoms): 173 to 256 s each on 16 vCPUs (AMD EPYC).", "r²SCAN single point in our DFT code (236 atoms): 2,000 s on 16 vCPUs (AMD EPYC).", "r²SCAN single point in our DFT code, 2 runs (187 to 206 atoms): 225 to 259 s each on 16 vCPUs (AMD EPYC, Intel Xeon)."]}